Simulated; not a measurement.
{"formula": "MnP4", "space_group": "Cc", "property": "doping limits", "method": {"name": "r²SCAN supercells of the charged native defects, at one k-point, corrected for their size, and set against HSE06's band edges", "program": "VASP 6.6.1, with our DFT code for the band edges and the permittivity, and pydefect 0.10.1 for the correction", "known_error": "Where two crystals' limits differed by 0.75 eV or more, the one with the lower value had reached the higher measured carrier density in 26 of 26 p-type pairs, mostly against three oxides, and 36 of 47 n-type ones, and in wide gaps the limits can be too hopeful by 0.7 eV or more."}, "notes": ["A limit is the Fermi level at which the first of these native defects costs nothing, and says nothing of whether a dopant dissolves or is shallow."], "caution": "Some of these results are doubtful; see the notes after them.", "structure": {"cell": {"a": 5.096, "b": 10.503, "c": 10.859, "beta": 93.82}, "sites": [["Mn", "4a", 0, 0.1, 0], ["Mn", "4a", 0.2184, 0.2278, 0.2217], ["P", "4a", 0.0186, 0.1156, 0.7875], ["P", "4a", 0.0303, 0.4183, 0.7624], ["P", "4a", 0.1873, 0.4498, 0.9573], ["P", "4a", 0.1951, 0.2467, 0.4405], ["P", "4a", 0.2885, 0.0555, 0.5215], ["P", "4a", 0.3033, 0.2533, 0.021], ["P", "4a", 0.4135, 0.1199, 0.7113], ["P", "4a", 0.425, 0.4276, 0.6966]], "relaxed_in": "r²SCAN", "starting_structure": "a calculated one from the Materials Project"}, "values": {"host_band_gap_eV": 1.72, "p_type_limit_above_valence_band_eV": -0.47, "n_type_limit_below_conduction_band_eV": -0.32, "growth_for_these_limits": "the best for each doping"}, "ground_state": {"method": "r²SCAN", "program": "our DFT code", "energy_above_hull_meV_per_atom": 0, "magnetic_order": "none"}, "notes_on_the_results": {"notes": ["The limits are from vacancies of Mn and P; interstitial Mn and P; the antisites Mn on P and P on Mn. Of the sites of P, only three were calculated. Net charges are in brackets, with any spin. The elements' usual charges are no guide here, so each is taken with its electrons paired at growing charges of both signs, up to one that is too great for it, and beyond 4 only as far as its ions' full charges lead. Unpaired electrons are tried where one of those states has a level for them. A listed state needn't be the defect's stable one anywhere in the gap, and at a high charge may include carriers that the host traps beside it. A defect that rebuilds its bonds in a way that wasn't calculated may cost less, which would make a limit too hopeful. The supercell has 80 atoms, and its images lie 10.2 Å apart. There, at one mean-value k-point, away from Γ, VASP relaxed 158 defect structures with PBEsol, and then, with r²SCAN, each defect's best at each charge that it held. A relaxation stops, often at its first step in the second functional, once it is predicted to gain under 4 meV more in the first or 8 meV in the second, and that gain is counted. One that runs out of steps may have up to 50 meV left. The size correction (after Kumagai and Oba) uses a static permittivity of 20 to 23 by axis.", "Aligned by the mean electrostatic potential, HSE06's valence-band top lies 0.72 eV below r²SCAN's, and its conduction-band bottom 0.25 eV above r²SCAN's, whose gap is 0.75 eV with the supercell's settings. The chemical potentials are bounded by the crystal's competing phases, calculated in our DFT code with r²SCAN at 0 K. Any lower form of its own formula is ignored.", "p-type limit: −0.47 eV, counted from the valence-band top into the gap, and so inside the band. Only with the Fermi level there would P on Mn (2+) and interstitial Mn (3+) cost nothing. This is in the growth that favours p-type doping most, with chemical potentials, counted from the elements at 0 K, of −1.14 eV for Mn and −0.15 eV for P.", "In that growth, with the Fermi level at the valence-band top, the formation energies, in the order in which the donors would pin it, are 0.93 eV for P on Mn (2+), 1.40 eV for interstitial Mn (3+), 1.19 eV for interstitial Mn (2+, spin 1/2), 2.71 eV for interstitial P (3+), 3.13 eV for interstitial P (2+, spin 1/2), 1.58 eV for interstitial Mn (+, spin 2), 3.53 eV for Mn on P (2+), 1.81 eV for P on Mn (+, spin 1/2), 3.51 eV for the P vacancy (+) and 3.54 eV for interstitial P (+). Where a defect costs more at a greater charge, by these energies it never takes that charge with the Fermi level in the gap. P on Mn (2+) has 6 P at 2.32 to 2.49 Å, where Mn had 6 P at 2.22 to 2.39 Å, and lies 0.3 Å off the site.", "n-type limit: −0.32 eV, counted from the conduction-band bottom into the gap, and so inside the band. Only with the Fermi level there would the Mn vacancy (3−), the P vacancy (4−, spin 1/2) and P on Mn (8−) cost nothing. This is in the growth that favours n-type doping most, with chemical potentials, counted from the elements at 0 K, of −0.94 eV for Mn and −0.20 eV for P.", "In that growth, with the Fermi level at the conduction-band bottom, the formation energies, in the order in which the acceptors would pin it, are 0.97 eV for the Mn vacancy (3−), 1.29 eV for the P vacancy (4−, spin 1/2), 2.58 eV for P on Mn (8−), 2.11 eV for P on Mn (6−), 1.13 eV for the P vacancy (3−, spin 1), 1.64 eV for Mn on P (4−), 2.05 eV for P on Mn (5−, spin 1/2), 1.42 eV for Mn on P (3−, spin 1/2), 1.04 eV for the Mn vacancy (2−, spin 1/2), 2.16 eV for P on Mn (4−), 1.39 eV for the P vacancy (2−, spin 1/2), 1.41 eV for Mn on P (2−, spin 1), 2.51 eV for interstitial Mn (3−), 1.89 eV for interstitial Mn (2−, spin 1/2), 3.55 eV for interstitial P (3−), 3.15 eV for P on Mn (2−), 1.62 eV for Mn on P (−, spin 3/2), 1.62 eV for the Mn vacancy (−), 1.78 eV for interstitial Mn (−, spin 1), 1.89 eV for the P vacancy (−, spin 1) and 4.34 eV for interstitial P (−). Where a defect costs more at a greater charge, by these energies it never takes that charge with the Fermi level in the gap. Around the Mn vacancy (3−), its 6 nearest P (at first 2.22 to 2.39 Å away) move by up to 0.1 Å outwards and 0.1 Å inwards.", "The Mn vacancy (+), the P vacancy (3+), the P vacancy (2+), interstitial Mn (5+), interstitial Mn (4+), Mn on P (4+), Mn on P (+), Mn on P (3+), P on Mn (4+) and P on Mn (3+) are left out, since each doesn't hold that charge here, and takes electrons from the valence band or from distant atoms. The Mn vacancy (5−), the Mn vacancy (4−), P on Mn (−) and P on Mn (3−) are left out, since each doesn't hold that charge here, and gives electrons to the conduction band or to distant atoms. Whether a defect holds a charge was tested only in PBEsol or r²SCAN, so a state that is left out might be held with the Fermi level between r²SCAN's band edge and HSE06's. Both limits lie beyond r²SCAN's own band edges, so such a state could pin the Fermi level sooner. A hole or an electron in a wide orbital that is made of a band's own states is taken to move with that band's edge from r²SCAN to HSE06. The formation energies above include that change, which is 1.44 eV for the P vacancy (+), 0.51 eV for interstitial Mn (3−), 0.25 eV for interstitial Mn (2−, spin 1/2) and 0.51 eV for P on Mn (2−).", "Another form of this crystal is 1 meV per atom lower, so this one may be unstable to a distortion that this supercell can't hold.", "The remaining notes are on the crystal's structure and ground state.", "At its size, the gap in r²SCAN is typically 20 to 40% too narrow, by our tests, and can be under half the real one."]}, "run_times": {"this_property": ["Our DFT code, r²SCAN single point (20 atoms, 40 k-points): 15 s on 4 vCPUs (Intel Xeon 6975P-C).", "Our DFT code, HSE06 single point with band energies (20 atoms, 75 k-points, bands at 4 k-points): 14 min on 16 vCPUs (Intel Xeon).", "Our DFT code, r²SCAN single point with band energies (20 atoms, 75 k-points, bands at 4 k-points): 18 s on 4 vCPUs (Intel Xeon 6975P-C).", "Our DFT code, r²SCAN DFPT Γ-point phonons, permittivity and Born charges with their ground state (20 atoms, 144 k-points, further k-points of its own for the field's response): 8 s on one H100 GPU.", "pydefect, finite-size charge corrections, 197 runs: 2 to 3 s each on 4 vCPUs (AMD EPYC), summing to 9.4 min.", "Its runs, timed or not, include those on the perfect crystal, and any on an element, but not those behind its hull of competing phases."]}}